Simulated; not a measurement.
{"formula": "HfSbS4", "space_group": "C2/m", "property": "relaxed structure and formation energy", "method": {"name": "r²SCAN+rVV10", "program": "dft", "known_error": "On layered crystals in our tests, it missed measured formation enthalpies by 0.08 eV per atom and volumes by 1.9% on average. Its competing phases and elements may have used one too. Put on one zero, their energies agreed within 0.13 meV per atom in nine of ten, but about one magnetic run in fifty ended in another state."}, "notes": ["A learned potential took the relaxation's first steps, and DFT finished it. No distortion of lower symmetry was looked for, except any that an order of spins or orbitals brings, so the crystal may be unstable against one.", "The values with spin–orbit coupling rest on a further run, with no atom moved. All the others leave it out.", "The hull is built from a list of measured and predicted phases of these elements, in the same method. Most of those were relaxed by a learned potential and then loosely by DFT, which in a few left the potential's cell as it was.", "In our tests the cohesive energies of 22 transition metals missed by 0.4 eV per atom on average, and a compound carries its elements' errors in proportion.", "The states at the Fermi level are averaged over about 0.1 eV.", "A label such as S1 counts that element's sites, in the structure's order.", "The formation energy is relative to hcp Hf, rhombohedral Sb and orthorhombic S₈.", "Our list of phases has no other structure of this formula, so none was compared."], "structure": {"cell": {"a": 13.435, "b": 3.652, "c": 6.484, "beta": 118.87}, "sites": [["Hf", "2a", 0, 0, 0], ["Sb", "2d", 0, 0.5, 0.5], ["S", "4i", 0.1251, 0, 0.8031], ["S", "4i", 0.3787, 0, 0.7145]], "relaxed_in": "r²SCAN+rVV10", "before_relaxation": {"source": "a calculated one from the Alexandria database", "space_group": "C2/m", "cell": {"a": 14.99, "b": 3.677, "c": 6.543, "beta": 115.55}, "sites": [["Hf", "2a", 0, 0, 0], ["Sb", "2d", 0, 0.5, 0.5], ["S", "4i", 0.1092, 0, 0.787], ["S", "4i", 0.394, 0, 0.7323]]}}, "values": {"formation_energy_eV_per_atom": -0.976, "energy_above_hull_meV_per_atom": 73, "cohesive_energy_eV_per_atom": 4.61, "band_gap_eV": 0.0, "states_at_fermi_level_per_eV_per_atom": 0.31, "unenhanced_sommerfeld_coefficient_mJ_per_K2_per_mol_of_atoms": 0.74, "density_g_per_cm3": 5.11, "volume_Å3_per_atom": 23.22, "magnetic_order": "none", "formation_energy_with_spin_orbit_eV_per_atom": -0.969, "band_gap_with_spin_orbit_eV": 0.0, "states_at_fermi_level_with_spin_orbit_per_eV_per_atom": 0.31, "dimensions_of_bonding": 2, "is_polar": false, "nearest_neighbours_Å": {"Hf–S": 2.55, "Sb–S": 2.6}, "neighbours": {"Hf": "6 S (4 at 2.55 and 2 at 2.56 Å) [HfS₆ octahedron]", "Sb": "6 S (2 at 2.60 and 4 at 2.61 Å) [SbS₆ octahedron, angles 87 to 93°]", "S1": "1 Hf at 2.56 Å and 2 Sb at 2.61 Å", "S2": "2 Hf at 2.55 Å and 1 Sb at 2.60 Å"}, "shortest_distances_of_other_pairs_Å": {"Hf–Hf": 3.65, "Sb–Sb": 3.65, "Hf–Sb": 3.72}, "lowest_mixture_of_other_formulas": [{"formula": "Sb2S3", "space_group": "Pnma", "share_of_atoms": 0.417, "formation_energy_eV_per_atom": -0.319, "structure_is_from": "the Materials Project"}, {"formula": "HfS3", "space_group": "P2_1/m", "share_of_atoms": 0.333, "formation_energy_eV_per_atom": -1.393, "structure_is_from": "the Materials Project"}, {"formula": "HfS2", "space_group": "P-3m1", "share_of_atoms": 0.25, "formation_energy_eV_per_atom": -1.806, "structure_is_from": "the Materials Project"}], "energy_above_that_mixture_meV_per_atom": 73}, "notes_on_the_results": {"notes": ["Through its 6 S, Hf shares edges with 2 Hf and 4 Sb. Through its 6 S, Sb shares edges with 4 Hf and 2 Sb.", "The strongest bonds, judged by their lengths, form layers, and the shortest contact between those is S–S at 3.58 Å.", "No lower state came from starting with parallel spins."]}, "run_times": {"relaxation_and_ground_state": ["The learned potential PET-MAD, first guess at the structure, which DFT may not use (6 atoms): 20 s on 4 vCPUs (AMD EPYC).", "r²SCAN+rVV10 single point, 2 runs (6 atoms): 12 s (240 k-points, light settings) and 13 s (60 k-points, spin-polarised) on 4 vCPUs (AMD EPYC).", "r²SCAN+rVV10 single point, 2 runs (6 atoms, 240 k-points, spin-polarised, light settings): 6 s each on 16 vCPUs (AMD EPYC).", "r²SCAN+rVV10 relaxation, 3 runs (6 atoms): from 13 s (240 k-points, 8 steps) to 17 s (648 k-points, 7 steps) on 16 vCPUs (AMD EPYC), summing to 43 s.", "r²SCAN+rVV10 single point with band energies (6 atoms, 324 k-points, bands at 414 k-points): 11 s on 16 vCPUs (AMD EPYC).", "r²SCAN+rVV10 single point with density of states (6 atoms, 135 k-points, 1,080-point k-mesh for the density of states): 9 s on 16 vCPUs (AMD EPYC).", "r²SCAN+rVV10+SOC single point with density of states (6 atoms, 135 k-points, 1,080-point k-mesh for the density of states): 22 s on 16 vCPUs (AMD EPYC).", "Together these used 29 vCPU-minutes."]}}